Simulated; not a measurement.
{"formula": "InAs", "space_group": "F-43m", "property": "relaxed structure and ground state", "method": {"name": "revPBE+D3", "program": "dft", "in_general": "The crystal is relaxed with density functional theory in a plane-wave PAW code, using revPBE+D3, with spin. That is revPBE, a GGA functional, with the D3(BJ) correction for dispersion forces. DFT starts from a learned potential's guess (PET-MAD or PET-OMat) where that lies near the starting structure, and from the starting structure too where the guess goes far. A few collinear magnetic orders are tried wherever a moment survives, and the relaxation keeps the starting symmetry unless such an order lowers it. All this is at 0 K, for perfectly ordered crystals, without zero-point energy, spin–orbit coupling or a Hubbard U."}, "structure": {"cell": {"a": 6.088}, "sites": [["In", "4a", 0, 0, 0], ["As", "4c", 0.25, 0.25, 0.25]], "relaxed_in": "revPBE+D3", "starting_structure": "a measured one from the Crystallography Open Database", "before_relaxation": {"space_group": "F-43m", "cell": {"a": 6.048}, "sites": [["In", "4a", 0, 0, 0], ["As", "4c", 0.25, 0.25, 0.25]]}}, "values": {"volume_Å3_per_atom": 28.2, "density_g_per_cm3": 5.59, "formation_energy_eV_per_atom": -0.128, "band_gap_eV": 0.0, "magnetic_order": "none"}, "measured": ["Measured at an unlisted temperature: a = 6.048 Å (Iandelli, Gazzetta Chimica Italiana 71, 58, 1941; COD 1537448). Cells that old were often given in kX units, and so may be 0.2% too short. The relaxed volume is 2.0% larger."], "notes_on_the_results": {"notes": ["Relaxed InAs: space group F-43m, 2 atoms in the primitive cell, 28.20 Å³ per atom, 5.59 g/cm³", "Neighbours: In has 4 As at 2.64 Å [InAs₄ tetrahedron]. As has 4 In at 2.64 Å.", "Formation energy: −0.128 eV per atom, from fcc In (space group Fm-3m, not its usual form) and grey As (space group R-3m).", "Magnetism: no moments survive from a start with parallel spins.", "Band gap (revPBE+D3): none, or under 0.05 eV, as the valence and conduction bands touch or nearly do. The density of states at the Fermi level, averaged over about 0.1 eV, is under 0.02 per eV per atom."]}, "run_times": {"this_calculation": ["The learned potential PET-MAD, first guess at the structure, which DFT may not use (2 atoms): 10 s on 4 vCPUs (AMD EPYC).", "revPBE+D3 single point, 3 runs (2 atoms): from 1 s (1,024 k-points, light settings) to 3 s (1,024 k-points, spin-polarised, light settings) on 4 vCPUs (Intel Xeon), summing to 7 s.", "revPBE+D3 relaxation, 2 runs (2 atoms): 16 s (12×12×12 k-mesh, 4 steps) and 18 s (16×16×16 k-mesh, 3 steps) on 4 vCPUs (Intel Xeon).", "revPBE+D3 single point with band energies, 3 runs (2 atoms, 9×9×9 k-mesh): from 2 s (bands at 2 k-points) to 7 s (bands at 413 k-points) on 4 vCPUs (Intel Xeon), summing to 12 s.", "s-dftd3, D3 dispersion energies at several volumes (2 atoms): 1 s on 4 vCPUs (AMD EPYC).", "Together these used 4.3 vCPU-minutes."]}}